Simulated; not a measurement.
{"formula": "VPt2", "space_group": "Immm", "property": "relaxed structure and ground state", "method": {"name": "optB86b-vdW", "program": "VASP 6.6.1", "in_general": "The crystal is relaxed with density functional theory in VASP, a plane-wave PAW code, using optB86b-vdW, a nonlocal van der Waals functional, with spin. DFT starts from a learned potential's guess (PET-MAD or PET-OMat) where that lies near the starting structure, and from the starting structure too where the guess goes far. A few collinear magnetic orders are tried wherever a moment survives, and the relaxation keeps the starting symmetry unless such an order lowers it. All this is at 0 K, for perfectly ordered crystals, without zero-point energy, spin–orbit coupling or a Hubbard U. VASP gives the energies, forces and stresses, and our own optimiser moves the atoms and the cell, with the stress corrected for the finite cutoff."}, "values": {"volume_Å3_per_atom": 14.45, "density_g_per_cm3": 16.9, "formation_energy_eV_per_atom": -0.565, "band_gap_eV": 0.0, "magnetic_order": "none"}, "structure": {"cell": {"a": 2.729, "b": 3.796, "c": 8.37}, "sites": [["V", "2a", 0, 0, 0], ["Pt", "4i", 0, 0, 0.3396]], "relaxed_in": "optB86b-vdW", "starting_structure": "a measured one from the Crystallography Open Database", "before_relaxation": {"space_group": "Immm", "cell": {"a": 2.73, "b": 3.8, "c": 8.323}, "sites": [["V", "2a", 0, 0, 0], ["Pt", "4i", 0, 0, 0.341]]}}, "measured": ["Measured at an unlisted temperature: a = 2.730 Å, b = 3.800 Å and c = 8.323 Å (Giessen and Grant, Journal of the Less-Common Metals 8, 114, 1965; COD 1538092). The relaxed volume is 0.4% larger. In the measured cell, the relaxed fractional coordinates put every atom within 0.02 Å of its measured place."], "notes_on_the_results": {"notes": ["Relaxed VPt₂: space group Immm, 3 atoms in the primitive cell, 14.45 Å³ per atom, 16.90 g/cm³", "Neighbours: V has 10 Pt (8 at 2.70 and 2 at 2.84 Å) and 2 V at 2.73 Å [cuboctahedron]. Pt has 7 Pt (1 at 2.69, 2 at 2.73 and 4 at 2.78 Å) and 5 V (4 at 2.70 and 1 at 2.84 Å) [cuboctahedron].", "Formation energy: −0.565 eV per atom, from bcc V (space group Im-3m) and fcc Pt (space group Fm-3m).", "Magnetism: no moments. No lower state came from starting with parallel or opposed spins.", "Band gap (optB86b-vdW): none, so it is a metal. The density of states at the Fermi level, averaged over about 0.1 eV, is 0.70 per eV per atom."]}, "run_times": {"this_calculation": ["VASP, optB86b-vdW single point, 15 runs (light settings): from 25 s (3 atoms, 540 k-points) to 2.3 min (6 atoms, 288 k-points, spin-polarised) on 16 vCPUs, summing to 18 min.", "The learned potential PET-OMat, finite-difference Hessian to precondition DFT's relaxation, 2 runs (3 atoms): 13 to 14 s each on 4 vCPUs (AMD EPYC).", "VASP, optB86b-vdW relaxation, 2 runs (3 atoms): 88 s (480 k-points, 3 steps) and 4.4 min (2,560 k-points, 4 steps) on 16 vCPUs (AMD EPYC).", "VASP, optB86b-vdW single point with band energies (3 atoms, 1,125 k-points, bands at 408 k-points): 82 s on 16 vCPUs (AMD EPYC).", "Together these used 6.7 vCPU-hours."]}}